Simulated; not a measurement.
{"material": "amorphous Fe₈₃P₁₂Mo₅", "nominal_atomic_percent": {"Fe": 83.0, "Mo": 5.0, "P": 12.0}, "how_its_cells_were_made": "The learned potential PET-OMat-S 1.0 cooled 4 melts of about 100 atoms (starting temperature 1500 to 1600 K) at 17 to 18 K/ps, with its pressure corrected to DFT's, to 45% of their starting temperature, and then to 300 K in a few ps. VASP, in r²SCAN at one k-point, with collinear spin from a ferromagnetic start, then relaxed each glass's atoms and volume at 0 K. So fast a quench leaves more disorder than a real glass has, and the composition may really crystallise or unmix.", "cell": "Number 3 of 4. One cell's values scatter about the glass's.", "atoms_in_the_cell": {"Fe": 83, "Mo": 5, "P": 12}, "structure": {"method": "A learned potential's quench, relaxed in r²SCAN by VASP.", "cubic_cell_side_angstrom": 10.676, "positions_angstrom": {"Fe": [[6.4, 1.31, 2.59], [0.94, 9.79, 0.74], [8.32, 0.54, 4.35], [5.14, 3.63, 4.86], [1.99, 8.36, 8.01], [4.44, 9.96, 5.7], [4.03, 7.93, 6.8], [10.57, 2.13, 9.16], [6.91, 2.45, 8.66], [4.13, 1.66, 1.23], [10.67, 7.19, 9.44], [6.93, 4.74, 0.33], [8.25, 5.54, 9.05], [8.6, 8.34, 8.7], [4.11, 2.19, 9.12], [1.31, 3.63, 3.31], [4.04, 10.4, 2.87], [1.99, 3.57, 9.75], [3.2, 7.03, 1.29], [7.52, 7.11, 0.6], [9.44, 5.42, 0.65], [8.66, 6.14, 4.78], [8.3, 3.08, 1.85], [4.21, 7.87, 3.84], [9.25, 9.04, 0.18], [6.81, 7.45, 3.21], [6.22, 7.66, 5.62], [10.54, 8.04, 6.66], [7.58, 0.81, 0.24], [9.02, 3.36, 7.78], [10.13, 5.09, 3.0], [9.75, 3.61, 5.36], [8.49, 8.74, 4.53], [7.32, 4.74, 6.54], [10.13, 1.27, 6.71], [9.78, 5.64, 7.11], [5.41, 6.58, 10.36], [10.0, 0.9, 0.44], [3.52, 2.16, 3.64], [8.95, 9.87, 6.69], [4.86, 5.55, 6.34], [1.61, 0.93, 2.43], [7.58, 9.47, 1.96], [5.49, 0.35, 9.58], [7.74, 5.3, 2.51], [5.77, 4.56, 8.81], [1.97, 8.31, 5.3], [5.23, 8.37, 1.53], [0.1, 3.15, 0.95], [1.21, 1.9, 5.01], [1.83, 1.25, 10.52], [2.32, 6.15, 9.81], [8.66, 3.13, 10.19], [3.39, 10.07, 0.44], [3.43, 4.15, 7.95], [3.56, 10.39, 8.19], [0.0, 7.73, 4.0], [5.73, 3.59, 2.48], [3.51, 4.72, 2.89], [6.02, 2.58, 0.2], [2.67, 4.13, 5.25], [6.06, 9.67, 3.79], [10.62, 4.7, 9.34], [6.72, 9.05, 10.14], [0.13, 10.23, 4.75], [5.37, 5.99, 2.0], [9.06, 7.4, 2.37], [1.87, 6.41, 3.25], [1.62, 10.3, 6.63], [0.51, 7.4, 1.34], [8.37, 0.39, 8.75], [5.67, 0.86, 7.29], [4.24, 8.43, 9.4], [6.36, 6.98, 8.16], [0.57, 5.62, 5.15], [7.64, 3.42, 4.22], [6.06, 9.29, 7.78], [10.09, 2.07, 3.47], [5.71, 1.35, 4.81], [7.74, 1.91, 6.28], [1.44, 5.13, 1.12], [10.06, 9.71, 2.54], [1.94, 9.01, 2.89]], "Mo": [[0.26, 10.07, 8.85], [1.74, 6.01, 7.33], [0.98, 3.52, 7.13], [4.14, 4.37, 0.28], [3.36, 1.86, 6.43]], "P": [[8.65, 0.85, 2.2], [6.26, 5.51, 4.32], [1.77, 1.36, 8.19], [3.03, 6.33, 5.22], [5.6, 10.53, 1.09], [4.12, 6.28, 8.45], [8.23, 7.35, 6.73], [2.03, 8.35, 10.24], [6.85, 10.22, 5.81], [5.38, 3.13, 7.03], [2.41, 3.02, 1.4], [2.54, 0.05, 4.56]]}}, "density": {"method": "The volume that VASP's r²SCAN gave after the learned potential's quench.", "known_error": "Against 31 measured amorphous metals it was 3% high on average, and its root-mean-square error in a change was 9%.", "g_per_cm3": 7.49}}